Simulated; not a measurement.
{"property": "binding energies and charge levels of a defect pair", "host": "zinc-blende GaP", "formula": "GaP", "space_group": "F-43m", "defect": "S on a site of P next to a vacancy of Ga", "symbol": "S_P–v_Ga", "method": "The defects' values and the gaps are calculated by DFT, and not measured. The main ones are the hybrid HSE06's, with r²SCAN's beside them where those were obtained. The program is the DFT code (and for some runs version 0.2.0), a plane-wave PAW code, at 420 eV, with one mean-value k-point in each supercell. In every functional the cell is held at r²SCAN's lattice, and the host's sites and the distances between them are r²SCAN's. At each charge r²SCAN relaxed many starts in the small cell (sites, bonds made or broken, spins and random moves), and the best of those in the main cell. HSE06 then relaxed the best few at the charges that might be stable, with further starts where a carrier might settle on one atom. In the main cell the lowest states' energies add r²SCAN's change from that k-point to a 2×2×2 mesh. Charged cells have Kumagai and Oba's correction (Phys. Rev. B 89, 195205), by our own code, with the static permittivity. Band edges are the perfect crystal's in the same functional, a hybrid's from a coarse mesh plus r²SCAN's change to a fine one, and they aren't shifted to the measured gap. As a check of the size, r²SCAN's lowest structures were relaxed again in the large cell. There is no spin–orbit coupling, dispersion term or vibrational energy. Each run's spin is collinear and fixed. Open shells with no net spin were tried only on dangling bonds in a covalent crystal, or where some moments had turned over by themselves. Holes on separate anions were mostly tried only with parallel spins, so their net spin is undecided.", "known_error": "Against 60 measured levels of pairs, most of them in Si and none a deep one in an oxide, this method's HSE06 missed by 0.09 eV on average and by at most 0.42, so close levels or spins may be in the wrong order, and 14 of the 60 came out metastable or at or beyond a band's edge. Against 18 measured binding energies HSE06 missed by 0.21 eV on average and by at most 0.74, nearly always binding too strongly. Other functionals' values weren't checked against measurements. Levels in wide-gap oxides and nitrides are probably less sure, since they move with the share of exact exchange. The large cell moved about 95% of r²SCAN's levels and bindings by 0.09 eV or less, though it tends to move a layered host's further. Searching 61 defects again, with three times the random moves, found a lower state in HSE06 for 5 of them, by 0.2 to 0.5 eV, and at 7 of 183 stable charges.", "definitions": "The two parts are nearest neighbours of their kinds of site, and an interstitial lies beside its partner or on an atom beside it. A binding energy is the separate parts' energy less the pair's, so it's positive where they attract. At a fixed charge the parts share it in the cheapest way that their counted states allow, which may leave a hole (h⁺) or an electron (e⁻) to the crystal. At a given Fermi level each has its own stable charge, and electrons come and go at that level. A neutral defect is the lowest of its neutral state and its charged ones with their carriers given to the crystal, at the band's edge or self-trapped. Each charge has the lowest sites, shape and spin that were found for it, so a level may join states on unlike sites. Levels are thermodynamic. Stable charges, structures and unlabelled values are HSE06's. A level at or just beyond an edge is of a localised state, and may lie inside the real gap, above all where HSE06's is too narrow. Another functional's values are for the same charges, from its own valence band, and may lie outside its own gap. They're left out where no such state was obtained in it, or its lowest isn't counted. A state isn't counted if a carrier has over 30% of its weight spread on the far half of the atoms, so shallow, hydrogen-like levels are missing, and such a donor or acceptor shows as charged across the gap. Nor is one in which the host breaks down at an extreme charge, by joining its anions with more holes than the parts bring or by further atoms leaving their sites, though most that have a milder charge's shape do count, as do most pairs with v_O at +2. Such states weren't searched in full. A state's energy is its cell's less the perfect cell's, with its electrons exchanged at the valence band's top and no reservoir for its atoms. Its nearest atoms are in Å from its middle. An atom's moment is the spin in its share of the cell, which can be a neighbour's dangling bond's. A small v is a vacancy.", "notes_with_values_in_HSE06_unless_they_name_another_method": ["Some of these results are doubtful; see the notes after them."], "band_gap_eV": {"HSE06": 2.24, "r2SCAN": 1.84}, "binding_energies": {"at_fixed_charge": [{"reaction": "S_P(+1) + v_Ga(-1) → S_P–v_Ga(0)", "binding_eV": {"HSE06": 1.21, "r2SCAN": 1.19, "r2SCAN_in_the_large_cell": 1.2}}, {"reaction": "S_P(+1) + v_Ga(-2) → S_P–v_Ga(-1)", "binding_eV": {"HSE06": 1.43, "r2SCAN": 1.44, "r2SCAN_in_the_large_cell": 1.43}}, {"reaction": "S_P(+1) + v_Ga(-3) → S_P–v_Ga(-2)", "binding_eV": {"HSE06": 1.73, "r2SCAN": 1.7, "r2SCAN_in_the_large_cell": 1.68}}], "by_fermi_level_in_HSE06": [{"fermi_level": "the valence band's top", "reaction": "S_P(+1) + v_Ga(0) + e⁻ → S_P–v_Ga(0)", "doubt": "Undecided, since in HSE06 it would move by -1.2 eV with the rearranged states that aren't counted.", "binding_eV": {"HSE06": 0.63}}, {"fermi_level": "mid-gap", "reaction": "S_P(+1) + v_Ga(-3) → S_P–v_Ga(-2)", "binding_eV": {"HSE06": 1.73}}, {"fermi_level": "the conduction band's bottom", "reaction": "S_P(+1) + v_Ga(-3) → S_P–v_Ga(-2)", "binding_eV": {"HSE06": 1.73}}], "between_neutral_defects_in_HSE06": {"binding_eV": {"HSE06": 2.87}, "with_their_carriers_in_the_crystal": ["S_P(+1)"]}, "further_apart_in_r2SCAN": {"charge": -2, "about": "Some pairings beyond nearest neighbours, on the nearest pair's kinds of site, each relaxed once at its spin, with no search. A negative energy means that it's bound more strongly.", "pairings": [{"sites_apart_Å": 4.52, "energy_above_the_nearest_pair_eV": {"r2SCAN": 0.82}}]}}, "stable_charges_in_HSE06": [0, -1, -2], "charge_transition_levels": [{"transition": "(0/-1)", "above_valence_band_eV": {"HSE06": 0.56, "r2SCAN": 0.37, "r2SCAN_in_the_large_cell": 0.39}, "below_conduction_band_in_HSE06_eV": 1.68}, {"transition": "(-1/-2)", "above_valence_band_eV": {"HSE06": 0.8, "r2SCAN": 0.63, "r2SCAN_in_the_large_cell": 0.65}, "below_conduction_band_in_HSE06_eV": 1.43}], "levels_at_or_just_beyond_an_edge_in_HSE06": [{"transition": "(+1/0)", "above_valence_band_eV": {"HSE06": -0.04}, "below_conduction_band_in_HSE06_eV": 2.28}], "parts_alone": {"S_P": {"stable_charges_in_HSE06": [1], "charge_transition_levels": []}, "v_Ga": {"stable_charges_in_HSE06": [0, -1, -2, -3], "charge_transition_levels": [{"transition": "(0/-1)", "above_valence_band_eV": {"HSE06": 0.58, "r2SCAN": 0.36, "r2SCAN_in_the_large_cell": 0.35}, "below_conduction_band_in_HSE06_eV": 1.65}, {"transition": "(-1/-2)", "above_valence_band_eV": {"HSE06": 0.78, "r2SCAN": 0.61, "r2SCAN_in_the_large_cell": 0.62}, "below_conduction_band_in_HSE06_eV": 1.46}, {"transition": "(-2/-3)", "above_valence_band_eV": {"HSE06": 1.1, "r2SCAN": 0.89, "r2SCAN_in_the_large_cell": 0.9}, "below_conduction_band_in_HSE06_eV": 1.13}]}}, "states": [{"method": "HSE06, with r²SCAN's change to the finer mesh in its energy", "charge": 2, "stable_for_fermi_levels_eV": null, "net_spin_μB": 0, "structure": "One S lies on a 4-fold site of P, with 3 Ga at 2.35 Å. A 4-fold site of Ga is empty, 2.36 Å from the S.", "energy_eV": {"HSE06": 3640.954}, "of_which_Kumagai_Oba_correction_eV": 0.135}, {"method": "HSE06, with r²SCAN's change to the finer mesh in its energy", "charge": 1, "stable_for_fermi_levels_eV": null, "net_spin_μB": 1, "structure": "One S lies on a 4-fold site of P, with 3 Ga at 2.36 Å. A 4-fold site of Ga is empty, 2.34 Å from the S. Its largest moments, in μB, are 0.66 on P, 0.66 on P and -0.60 on P. With opposed moments it may be a broken-symmetry stand-in, in which case the true spin state and the gaps to other spins may differ.", "energy_eV": {"HSE06": 3640.421}, "of_which_Kumagai_Oba_correction_eV": 0.026}, {"method": "HSE06, with r²SCAN's change to the finer mesh in its energy", "charge": 0, "stable_for_fermi_levels_eV": [0.0, 0.56], "net_spin_μB": 2, "structure": "One S lies on a 4-fold site of P, with 3 Ga at 2.35 Å. A 4-fold site of Ga is empty, 2.38 Å from the S. Its largest moments, in μB, are 0.46 on P, 0.46 on P and 0.45 on P.", "energy_eV": {"HSE06": 3640.381}, "of_which_Kumagai_Oba_correction_eV": 0, "nearest_atoms": ["S -0.69 0.69 -0.69", "P 2.01 0.57 2.01", "P 2.01 -2.01 -0.57", "P -0.57 -2.01 2.01", "Ga -2.05 -0.65 -2.05", "Ga 0.65 2.05 -2.05", "Ga -2.06 2.05 0.65"], "next_state_found": {"method": "HSE06, with r²SCAN's change to the finer mesh in its energy", "higher_by_eV": {"HSE06": 0.05}, "net_spin_μB": 0, "structure": "One S lies on a 4-fold site of P, with 3 Ga at 2.34 to 2.36 Å. A 4-fold site of Ga is empty, 2.37 Å from the S. Its largest moments, in μB, are 0.62 on P and -0.62 on P. With opposed moments it may be a broken-symmetry stand-in, in which case the true spin state and the gaps to other spins may differ."}}, {"method": "HSE06, with r²SCAN's change to the finer mesh in its energy", "charge": -1, "stable_for_fermi_levels_eV": [0.56, 0.8], "net_spin_μB": 1, "structure": "One S lies on a 4-fold site of P, with 3 Ga at 2.34 to 2.35 Å. A 4-fold site of Ga is empty, 2.39 Å from the S. Its largest moments, in μB, are 0.34 on P and 0.32 on P.", "energy_eV": {"HSE06": 3640.938}, "of_which_Kumagai_Oba_correction_eV": 0.171, "nearest_atoms": ["S -0.69 -0.69 0.69", "P -0.53 1.92 -1.93", "P 2.02 1.92 0.53", "P 2.03 -0.54 -1.93", "Ga 0.66 -2.04 2.04", "Ga -2.06 -2.03 -0.66", "Ga -2.06 0.66 2.03"]}, {"method": "HSE06, with r²SCAN's change to the finer mesh in its energy", "charge": -2, "stable_for_fermi_levels_eV": [0.8, 2.24], "net_spin_μB": 0, "structure": "One S lies on a 4-fold site of P, with 3 Ga at 2.34 Å. A 4-fold site of Ga is empty, 2.39 Å from the S.", "energy_eV": {"HSE06": 3641.742}, "of_which_Kumagai_Oba_correction_eV": 0.539, "nearest_atoms": ["S -0.69 -0.69 0.69", "P -0.53 1.92 -1.92", "P 1.92 -0.54 -1.93", "P 1.92 1.93 0.54", "Ga -2.04 -2.04 -0.68", "Ga -2.04 0.68 2.04", "Ga 0.68 -2.03 2.03"]}], "search": {"charges_tried": [-4, -3, -2, -1, 0, 1, 2, 3, 4], "r2SCAN_relaxations_in_the_small_cell": 414, "r2SCAN_relaxations_in_the_main_cell": 81, "HSE06_relaxations": 7}, "host_crystal": {"lattice": "relaxed in r²SCAN", "primitive_cell_Å": ["2.7255 -2.7255 0.0000", "-2.7255 0.0000 -2.7255", "2.7255 2.7255 0.0000"], "atoms_Å": ["Ga 0.0000 0.0000 0.0000", "P 1.3628 -1.3628 -1.3627"], "static_permittivity_in_r2SCAN_xx_yy_zz": [11.4, 11.4, 11.4], "supercells": {"small": {"atoms": 64, "nearest_image_Å": 10.9}, "main": {"atoms": 216, "nearest_image_Å": 16.4, "matrix": [[-3, -6, -3], [-3, 0, 3], [-3, 0, -3]], "k_point": [0.23, -0.23, -0.25]}, "large": {"atoms": 512, "nearest_image_Å": 21.8}}}, "notes_on_the_results": {"notes_with_values_in_HSE06_unless_they_name_another_method": ["S_P–v_Ga(0) has another spin within 0.1 eV, so its spin is undecided.", "v_Ga(0) has another spin within 0.1 eV, so its spin is undecided.", "In r²SCAN, at some Fermi levels, the atoms of v_Ga are lower as another defect of charge +3, which isn't counted. There: One P lies on a 4-fold site of Ga, with 3 P at 2.26 Å. A 4-fold site of P is empty, 2.29 Å from the P.", "v_Ga(+2) has a state in which atoms of the host have joined or left their sites to take the further holes, which isn't counted. It would lie under the less positive charges for a Fermi level below 0.35 eV.", "v_Ga(+3) has a state in which atoms of the host have joined or left their sites to take the further holes, which isn't counted. It would lie under the less positive charges for a Fermi level below 0.40 eV."]}, "run_times": ["search of many r²SCAN relaxations, four at a time, in the small cell, 14 runs (63 to 64 atoms): 615 to 1,862 s each on 16 vCPUs (AMD EPYC).", "r²SCAN relaxation, in the main cell, 83 runs: 4 to 17 s each on one H100.", "HSE06 band edges, in the primitive cell (2 atoms): 6 s on 32 vCPUs (AMD EPYC).", "r²SCAN band edges, in the primitive cell, 2 runs (2 atoms): 5 to 24 s each on 32 vCPUs (AMD EPYC).", "HSE06 relaxation, in the main cell, 8 runs: 10 to 56 s each on one H100.", "r²SCAN single point, in the main cell on 2×2×2 k-points, 19 runs: 7 to 14 s each on one H100.", "r²SCAN single point, in the main cell, 6 runs: 4 to 6 s each on one H100.", "r²SCAN relaxation, in the large cell, 4 runs: 11 to 27 s each on one H100."]}